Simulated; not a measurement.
{"formula": "FePd6Cu", "space_group": "P4/mmm", "property": "electric field gradients and quadrupole couplings", "method": {"name": "r²SCAN", "program": "our DFT code", "known_error": "In our tests on 74 crystals, none a known magnet or with a U, 83 quadrupole couplings lay typically 10% from the measured ones, but small ones can be far off, and in four salts with nearly degenerate d orbitals Fe's Mössbauer splittings were mostly 1.6 to 3 times too large."}, "notes": ["The gradients are for atoms at rest. Vzz is the tensor's principal value of largest size. A coupling is the size of eQVzz/h, for the isotope's tabulated quadrupole moment Q (Stone, IAEA, INDC(NDS)-0833, 2021). A site's number counts its element's sites in the structure's order.", "The gradients are those of the magnetic state, whose order, uneven filling of the orbitals or slight distortion can give a site a gradient or an asymmetry that the structure's symmetry forbids. Where it makes a site's atoms differ, the largest is given. An NQR line leaves out the hyperfine field of that order, which would split it.", "The remaining notes are on the crystal's structure and ground state.", "r²SCAN puts the magnetic metals Cr, Fe and Co too low in energy beside many of their compounds, so one that has been made can seem unstable, most of all where that element is among its competing phases.", "r²SCAN can give a metal moments that are too large, or that the real one lacks, and can choose the wrong order."], "caution": "Some of these results are doubtful; see the notes after them.", "values": {"sites": {"Fe": {"Vzz_1e21_V_per_m2": -0.86, "asymmetry": 0.0}, "Pd1": {"Vzz_1e21_V_per_m2": -3.15, "asymmetry": 0.0, "isotope": "105Pd", "quadrupole_coupling_size_MHz": 50.2, "highest_NQR_line_MHz": 15.1}, "Pd2": {"Vzz_1e21_V_per_m2": -0.05, "asymmetry": 0.0, "isotope": "105Pd", "quadrupole_coupling_size_MHz": 0.836, "highest_NQR_line_MHz": 0.251}, "Pd3": {"Vzz_1e21_V_per_m2": -1.37, "asymmetry": 0.35, "isotope": "105Pd", "quadrupole_coupling_size_MHz": 21.9, "highest_NQR_line_MHz": 6.41}, "Cu": {"Vzz_1e21_V_per_m2": 0.49, "asymmetry": 0.0, "Vzz_axis": "along c", "isotope": "63Cu", "quadrupole_coupling_size_MHz": 2.59, "highest_NQR_line_MHz": 1.29}}}, "structure": {"cell": {"a": 3.857, "c": 7.673}, "sites": [["Fe", "1a", 0, 0, 0], ["Pd", "1c", 0.5, 0.5, 0], ["Pd", "1d", 0.5, 0.5, 0.5], ["Pd", "4i", 0, 0.5, 0.2479], ["Cu", "1b", 0, 0, 0.5]], "relaxed_in": "r²SCAN", "starting_structure": "a calculated one from the Alexandria database"}, "ground_state": {"method": "r²SCAN", "program": "our DFT code", "energy_above_hull_meV_per_atom": 25, "magnetic_order": "ferromagnetic"}, "notes_on_the_results": {"notes": ["By Löwdin's projections, Cu's d orbitals hold 9.77 electrons, and dxy + dx²−y² − (dxz + dyz)/2 − dz² is 0.00, with z along the axis of Vzz. These counts move charge from anions to cations, so they compare only between sites with like neighbours, and to about 0.03 electron. A positive imbalance makes Vzz more positive, but uneven p orbitals, which aren't counted, often outweigh it.", "The gradient at Pd1, Pd2 and Pd3 is what is left of large parts that cancel. In our repeats of gradients over 0.3 × 10²¹ V/m² that passed our other checks, our DFT code's and VASP's sizes differed by over a quarter at 3 of 36 sites of Pd and 12 of 55 of Pt.", "At Fe, Pd1, Pd2 and Pd3, a coarser mesh of k-points may change the gradient by up to a quarter, or by 0.04 × 10²¹ V/m² where it is small."]}, "run_times": {"this_property": ["Our DFT code, r²SCAN single point with electric field gradients, 2 runs (8 atoms, spin-polarised): 45 s (1,620 k-points) and 70 s (3,388 k-points) on 16 vCPUs (AMD EPYC).", "Our DFT code, r²SCAN single point (8 atoms, 784 k-points, spin-polarised): 90 s on 4 vCPUs (AMD EPYC).", "Together these used 37 vCPU-minutes."]}}